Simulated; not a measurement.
{"step": "AlHCl* → AlH* + Cl*", "face": "Rh(111)", "about": "Part of a network of reactions for the thermal atomic layer deposition of Rh on itself. The slab was cut from the crystal at rev-vdW-DF2's lattice (a = 3.811 Å), and is 6.6 Å thick, with its lowest 50% of atoms held. In rev-vdW-DF2's tests of this slab with Cl, CO and an adatom, a finer k-mesh than the energies' moved an energy of adsorption by up to 0.01 eV (0.6%), a wider cell (where the site was the same) by 0.04 eV (2.1%), and more held layers by 0.06 eV (3.0%), where the percentages are of those energies' mean size. The clean slab has no moment in rev-vdW-DF2, but r²SCAN+rVV10 has a magnetic state that is 3 meV an atom lower, which isn't used.", "method": "Plane-wave PAW DFT in our DFT code. rev-vdW-DF2 made the structures and vibrations, from starts that learned potentials proposed, and r²SCAN+rVV10, optB88-vdW and RPBE are single points on those structures. optB88-vdW is close kin to rev-vdW-DF2, so their agreement shows little, and RPBE has no dispersion, so it binds large fragments too weakly. A star marks what is adsorbed. Each fragment is alone in its cell on a clean face, where a film that grows is crowded and rough. Energies are electronic, with no zero-point energy unless they say so. The slab is Rh64, with its lowest 32 atoms held, in a cell of 1.01 nm² by 22.5 Å, with a dipole correction. Its k-mesh is 2×2 shifted for structures and 3×3 shifted for energies, which are extrapolated from a Gaussian smearing of 0.2 eV. Each energy had a search for lower electronic states. rev-vdW-DF2's also tested for a magnet, and the other methods have spin only where it found one. Wavenumbers are with the slab held still, so by the reduced mass the stretch of a bond to one of its atoms is too low, by up to about half where that atom is much the lighter. Reactants and products are each at their lowest found, and apart, from runs that aren't among those timed here. Atoms count as bonded within 1.22 times the sum of their covalent radii plus 0.1 Å, and hollows of different stacking aren't told apart.", "search": "The learned potential PET-MAD began 18 scans and 40 guesses with the bonds half made, and refined the lowest, which it also tried at 24 other places. Another learned potential climbed from 32 copies of the lowest tops. A second search began from a low pose of AlHCl* that DFT had relaxed. DFT tried 3 of the lowest paths, and a lower one may exist. Moves between sites and conformers are taken to be faster than the step. One calculator jumped between all these structures, which is the likely cause of any warning on its trajectory's energy.", "known_errors": ["Against 15 barriers of small molecules on Ru, Rh, Ir and NiAl, derived from measurements (three are those of functionals that match molecular beams, one of them RPBE), the mean absolute error was 0.41 eV (46% of the mean size) in rev-vdW-DF2, 0.50 (55%) in r²SCAN+rVV10, 0.35 (39%) in optB88-vdW and 0.16 (18%) in RPBE. On average rev-vdW-DF2 put the 7 from the gas 0.56 eV (77%) too low, the 5 splittings on the surface 0.29 eV (31%) too low and the 3 recombinations 0.28 eV (22%) too high. In rev-vdW-DF2, 29 differences between them of over 0.2 eV (0.87 on average) were 58% off, and 86% had the right sign. So rev-vdW-DF2 missed our pass mark (0.2 eV and 25%, with differences under 50% off and 85% right in sign). RPBE met it. Trends between faces are barely tested. No measured case had a halogen, a precursor or a large ligand, or was on Mo or a silicide.", "In all 26 whole reactions that were checked against tabulated enthalpies (of metal halides, carbonyls and RuO₄), all four methods put the way from the gaseous precursor to the film too far uphill, by a mean 1.6 to 1.9 eV a molecule (47% to 57% of the mean size). Their spread doesn't show this error, and how it's shared among the steps is unknown.", "A random 162 steps were searched again on PET-MAD alone, about three times as hard and from another seed. In rev-vdW-DF2 its top was over 0.1 eV lower (about 14% of a typical barrier) in 24, and that much higher in 11. Only 10 of the lower ones were converged saddles that lead to the products, and those were at most 0.5 eV lower.", "As a test of the program alone, VASP made r²SCAN+rVV10 single points on the same structures for 1099 steps of smaller fragments without spin. Its barriers differed from our DFT code's by a mean 0.004 eV (0.6% of their mean size), and by at most 0.03."], "outcome": "The top is a saddle that was converged on DFT's forces, with a negative curvature along its mode. DFT relaxations from its two sides gave the structures before and after it. Those could stop at 0.05 eV/Å, so either may be a shelf and no true minimum.", "top_above_the_reactants_eV": {"rev-vdW-DF2": 0.96, "r²SCAN+rVV10": 1.03, "optB88-vdW": 0.94, "RPBE": 1.21, "range": "0.27 eV, 26% of their mean size (0.09 eV without RPBE)"}, "reaction_energy_eV": {"rev-vdW-DF2": 0.61, "r²SCAN+rVV10": 0.65, "optB88-vdW": 0.63, "RPBE": 0.97, "range": "0.36 eV, 50% of their mean size (0.04 eV without RPBE)", "signs": "agree"}, "rates": {"about": "By transition-state theory, at kT/h over the highest in free energy of the top and the two sides, with no tunnelling, diffusion or count of equivalent paths. Where two fragments meet, a constant is per site, and is to be multiplied by both coverages. The adsorbate's atoms vibrate harmonically on a rigid slab, with imaginary modes and those under 50 cm⁻¹ raised to that, which understates the entropy of what is loosely bound.", "°C": [200, 300, 400], "forward": {"rev-vdW-DF2_zero_point_change_to_the_top_eV": -0.01, "rev-vdW-DF2_prefactor_over_the_top_at_300_°C_per_s": "1.9e+12", "log10_rate_constant_per_s": {"rev-vdW-DF2": [2.2, 3.9, 5.2], "r²SCAN+rVV10": [1.4, 3.3, 4.6], "optB88-vdW": [2.4, 4.1, 5.3], "RPBE": [-0.5, 1.7, 3.3], "range": [2.9, 2.4, 2.0], "range_without_RPBE": [1.0, 0.8, 0.7]}}, "backward": {"rev-vdW-DF2_zero_point_change_to_the_top_eV": -0.01, "rev-vdW-DF2_prefactor_over_the_top_at_300_°C_per_s": "7.5e+12", "log10_rate_constant_per_s": {"rev-vdW-DF2": [9.2, 9.9, 10.3], "r²SCAN+rVV10": [8.9, 9.6, 10.1], "optB88-vdW": [9.7, 10.3, 10.7], "RPBE": [10.4, 10.8, 11.2], "range": [1.5, 1.2, 1.1], "range_without_RPBE": [0.8, 0.7, 0.6]}}}, "in_rev-vdW-DF2": {"apart": {"AlHCl*": "Al to 3 Rh; H to 1 Rh", "AlH*": "Al to 3 Rh", "Cl*": "Cl to 3 Rh"}, "along_the_path": {"before": {"eV_against_the_top_on_the_structures_mesh": -0.12, "parting_Al1–Cl2_Å": 2.28, "bonded": "Al to 3 Rh; Cl to 1 Rh"}, "top": {"eV_against_the_top_on_the_structures_mesh": 0.0, "parting_Al1–Cl2_Å": 2.59, "bonded": "Al to 3 Rh; Cl to 2 Rh"}, "after": {"eV_against_the_top_on_the_structures_mesh": -0.3, "parting_Al1–Cl2_Å": 3.48, "bonded": "Al to 3 Rh; Cl to 3 Rh"}}, "at_the_top": {"bonds_to_the_slab_Å": {"Al1–Rh(s)": [2.47, 2.5, 2.55], "Cl2–Rh(s)": [2.39, 2.83]}, "own_bonds_Å": {"Al1–Cl2": 2.59, "Al1–H3": 1.58}, "bader_charge_e": 0.78, "bader_charges_e": {"Al1": 1.97, "Cl2": -0.53, "H3": -0.66}, "work_function_eV": {"clean": 5.43, "with_it": 5.46}, "d_band_centre_of_the_bonded_atoms_when_clean_eV": -1.77, "largest_move_of_a_slab_atom_Å": 0.07, "wavenumbers_cm-1": "102i 32 131 142 243 305 376 503 1882", "structure_Å": "Al1 0.00 0.00 1.97; Cl2 -0.39 2.54 2.25; H3 0.07 -0.32 3.52; Rh(s) -1.36 -0.69 0.03; Rh(s) 1.43 -0.69 0.04; Rh(s) 0.03 1.70 0.06; Rh(s) -1.34 4.01 0.03"}}, "doubts": ["Some of these results are doubtful; see the notes after them."], "notes_on_the_results": {"doubts": ["AlHCl* is 0.83 eV higher in rev-vdW-DF2 in the lowest pose found with no bond past the usual limit."]}, "run_times": ["a search for a fragment's poses with the learned potential PET-MAD (67 atoms): 127 s on 16 vCPUs (AMD EPYC).", "a search for a step's saddles with the learned potential PET-MAD, 2 runs (67 atoms): 260 to 1,543 s each on 16 vCPUs (AMD EPYC, Intel Xeon).", "rev-vdW-DF2 search for a saddle and its ends in our DFT code, with the learned potential PET-MAD choosing the steps, 3 runs (67 atoms): 226 to 3,230 s each on 16 vCPUs (AMD EPYC, Intel Xeon).", "rev-vdW-DF2 relaxation of a slab in our DFT code (64 atoms): 27 s on 16 vCPUs (AMD EPYC).", "rev-vdW-DF2 single point on a slab in our DFT code, with a search for lower electronic states, 3 runs (64 to 67 atoms): 21 to 285 s each on 16 vCPUs (AMD EPYC, Intel Xeon).", "r²SCAN+rVV10 single point on a slab in our DFT code, with a search for lower electronic states, 2 runs (64 to 67 atoms): 103 to 425 s each on 16 vCPUs (AMD EPYC, Intel Xeon).", "optB88-vdW single point on a slab in our DFT code, with a search for lower electronic states, 2 runs (64 to 67 atoms): 43 to 54 s each on 16 vCPUs (AMD EPYC).", "RPBE single point on a slab in our DFT code, with a search for lower electronic states, 2 runs (64 to 67 atoms): 26 to 121 s each on 16 vCPUs (AMD EPYC, Intel Xeon).", "searches for saddles and their ends with a learned potential, and not DFT (67 atoms): 11 s on one shared H100.", "rev-vdW-DF2 force constants of an adsorbate by finite differences in our DFT code (67 atoms): 220 s on 16 vCPUs (AMD EPYC)."]}